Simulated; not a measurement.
{"material": "amorphous Si₇₈B₁₂Al₁₀ oxide", "nominal_atomic_percent": {"Al": 3.46, "B": 4.15, "O": 65.4, "Si": 26.99}, "how_its_cells_were_made": "The learned potential PET-MAD-S 1.6 cooled 6 melts of about 101 atoms (starting temperature 4400 to 4500 K) at 120 K/ps, with its pressure corrected to DFT's, to 45% of their starting temperature, and then to 300 K in a few ps. VASP, in r²SCAN+rVV10 without spin, then relaxed each glass's atoms and volume at 0 K. Springs kept the hot anions from pairing. So fast a quench leaves more disorder than a real glass has, and the composition may really crystallise or unmix.", "cell": "Number 6 of 6. One cell's values scatter about the glass's.", "atoms_in_the_cell": {"Al": 4, "B": 4, "O": 66, "Si": 27}, "structure": {"method": "A learned potential's quench, last relaxed in r²SCAN+rVV10 by our DFT code.", "cubic_cell_side_angstrom": 11.247, "positions_angstrom": {"Al": [[3.6, 5.11, 1.58], [9.74, 0.68, 4.07], [1.66, 7.63, 2.08], [10.24, 7.32, 0.0]], "B": [[0.54, 5.13, 1.49], [10.13, 6.43, 8.49], [6.58, 6.96, 5.06], [6.06, 8.71, 3.47]], "O": [[5.16, 9.66, 3.04], [7.19, 8.46, 2.77], [7.98, 10.01, 7.25], [4.57, 1.14, 5.02], [4.4, 5.17, 3.08], [4.94, 7.55, 9.49], [10.58, 1.65, 5.59], [0.73, 3.78, 1.1], [7.8, 10.04, 0.79], [10.91, 5.4, 2.57], [6.33, 7.88, 0.38], [9.55, 6.12, 9.74], [3.42, 6.04, 5.29], [8.75, 10.85, 9.68], [1.51, 10.3, 11.08], [9.01, 3.78, 10.89], [0.17, 6.81, 8.56], [8.85, 7.56, 0.96], [10.16, 6.05, 4.93], [6.35, 2.92, 3.84], [2.0, 1.81, 5.0], [6.45, 9.71, 9.39], [3.99, 9.78, 10.41], [2.93, 8.97, 1.66], [7.02, 3.62, 8.33], [1.86, 5.91, 1.61], [2.17, 3.61, 8.13], [3.24, 8.6, 5.71], [8.92, 4.01, 3.92], [10.37, 10.89, 7.21], [10.62, 8.71, 10.24], [8.43, 1.47, 3.36], [8.3, 1.34, 0.31], [2.72, 6.22, 8.33], [4.56, 4.3, 9.05], [6.07, 5.71, 5.11], [2.86, 10.79, 3.86], [1.26, 6.96, 6.23], [6.82, 0.89, 8.46], [11.01, 5.7, 0.26], [9.96, 8.43, 6.26], [7.84, 7.22, 5.49], [4.43, 9.6, 7.83], [0.29, 3.76, 4.44], [9.36, 6.23, 7.41], [0.34, 1.74, 8.07], [3.32, 3.43, 1.12], [6.55, 5.62, 10.12], [5.79, 7.99, 4.59], [11.24, 1.21, 3.32], [7.63, 3.46, 1.75], [2.71, 11.02, 6.49], [10.3, 10.81, 0.58], [1.83, 7.67, 3.75], [1.61, 2.26, 10.37], [4.51, 3.71, 5.42], [4.43, 6.1, 0.43], [9.23, 10.51, 4.87], [0.31, 8.35, 1.2], [2.3, 4.72, 10.41], [8.97, 1.99, 7.56], [11.07, 3.96, 9.35], [6.65, 2.16, 6.23], [6.43, 3.08, 10.72], [1.96, 8.76, 7.99], [3.66, 11.19, 1.37]], "Si": [[5.56, 6.75, 10.78], [4.96, 9.14, 9.27], [3.71, 10.18, 2.66], [3.05, 0.58, 5.12], [3.0, 10.11, 0.34], [9.36, 9.93, 6.36], [10.36, 4.79, 3.94], [1.0, 2.87, 8.98], [7.86, 2.95, 3.26], [4.59, 5.15, 4.66], [2.04, 3.43, 0.19], [7.36, 2.19, 7.66], [0.52, 2.17, 4.5], [0.06, 9.62, 0.12], [7.51, 10.67, 8.66], [10.36, 1.25, 7.18], [7.82, 2.88, 0.29], [3.01, 4.76, 8.95], [3.05, 9.52, 7.01], [1.53, 7.19, 7.8], [8.78, 11.08, 0.04], [6.1, 4.17, 9.55], [2.44, 7.3, 5.16], [9.35, 6.97, 5.96], [7.59, 8.48, 1.2], [10.18, 4.73, 10.43], [5.51, 2.47, 5.14]]}}, "density": {"method": "The volume that VASP's r²SCAN+rVV10 gave after the learned potential's quench.", "known_error": "It was 4% from the measured density (root mean square) in 45 oxide glasses and dense films.", "g_per_cm3": 2.29}, "thermal_conductivity": {"method": "Calculated by the harmonic theory of Allen and Feldman, in r²SCAN+rVV10 without spin, by our plane-wave PAW DFT code. That relaxed the cell's atoms again at its volume, to 0.003 eV/Å, and found its force constants by perturbation theory, at 500 eV and Γ. They were interpolated to 4×4×4 wavevectors, with the long-ranged forces of the Born charges. A mode's diffusivity sums its couplings to the others by the heat flux, and we gave that sum's delta function a Gaussian's standard deviation of 1.5 meV, which is four spacings of the lower half of the modes. The modes have Bose–Einstein statistics, and the structure is frozen at every temperature. Anharmonicity, the long free paths of sound waves, any electrons' heat and a film's interfaces are left out.", "known_error": "It usually reads low, and it failed its check on films. For about 55 bulk oxide glasses at room temperature, it gave a median 0.8 of the measured value, and 0.65 to 1.1 for eight in ten. About a quarter of those were measured as diffusivities, which we multiplied by our own heat capacities. For 19 oxide and nitride films the median was 0.8 too, but that range was 0.5 to 1.6, and it predicted the changes between one laboratory's films no better than assuming none. In–Zn and In–Ga–Zn oxides read 0.45 to 0.75, and no oxide of Hf or Zr could be checked. Other temperatures are nearly unchecked, and the cold values can be much lower still, as Si₃N₄'s was at 100 K.", "at_300_k_w_per_m_k": 0.921, "along_x_y_and_z_at_300_k_w_per_m_k": [0.995, 0.835, 0.934], "by_temperature_w_per_m_k": {"100 K": 0.457, "150 K": 0.635, "200 K": 0.76, "250 K": 0.852, "300 K": 0.921, "400 K": 1.02, "500 K": 1.08, "600 K": 1.12}}, "dielectric_response": {"method": "Perturbation theory in r²SCAN+rVV10 by our DFT code, on a shifted 2×2×2 mesh, with the ions' part from the harmonic modes at Γ. One soft mode can dominate that part in a cell.", "known_error": "These weren't themselves checked against measurements. In 356 oxide cells both constants were a median 2% above those of a method in VASP, whose static constant erred by about 25% against measured oxides. That one was 1.6 to 1.8 times too high for five of nine films with much La or Zr, and only 0.4 to 0.6 of the four highest measured constants, those of Nb₂O₅, SrTa₂O₆, LaLuO₃ and a bismuth borate.", "electronic_dielectric_constant": 2.22, "static_dielectric_constant": 4.07, "mean_born_charges_e": {"Al": 2.6, "B": 2.29, "O": -1.61, "Si": 3.21}}, "run_times": ["r²SCAN+rVV10 relaxation, perturbation theory with a field and Allen–Feldman sums in our DFT code (101 atoms): 512 s on 16 vCPUs (AMD EPYC)."]}